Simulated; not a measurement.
{"formula": "Li3FeV(PO4)2(OH)2", "space_group": "P1", "property": "altermagnetism and spin splitting", "method": {"name": "r²SCAN+U (U = 2.5 eV on Fe and 1 eV on V)", "program": "dft", "known_error": "Its classing of a given order agreed with a second analysis for all 137 antiferromagnets in our tests, so it is as sure as the calculated order and structure."}, "notes": ["The remaining notes are on the crystal's structure and ground state.", "In our tests on oxides, the gap in r²SCAN with a U missed measured ones by 0.5 eV on average, and was about as often too wide as too narrow.", "r²SCAN+U can choose the wrong magnetic order, or give one to a crystal that really has none."], "values": {"is_altermagnet": false, "largest_spin_moment_within_a_sphere_μB": 3.48}, "structure": {"cell": {"a": 5.183, "b": 5.38, "c": 7.464, "alpha": 106.89, "beta": 109.01, "gamma": 95.69}, "sites": [["Li", "1a", 0, 0, 0], ["Li", "1a", 0.2231, 0.2331, 0.8169], ["Li", "1a", 0.5335, 0.8109, 0.5297], ["Fe", "1a", 0.7374, 0.3953, 0.669], ["V", "1a", 0.7358, 0.3924, 0.1778], ["H", "1a", 0.0757, 0.4777, 0.0415], ["H", "1a", 0.3858, 0.3504, 0.3309], ["P", "1a", 0.059, 0.012, 0.431], ["P", "1a", 0.4143, 0.7538, 0.8963], ["O", "1a", -0.0029, 0.1571, 0.2746], ["O", "1a", 0.0519, 0.7204, 0.3248], ["O", "1a", 0.1283, 0.6225, 0.734], ["O", "1a", 0.3564, 0.1309, 0.5927], ["O", "1a", 0.4049, 0.0445, 0.0081], ["O", "1a", 0.4733, 0.5868, 0.0378], ["O", "1a", 0.5757, 0.4543, 0.3859], ["O", "1a", 0.6459, 0.7586, 0.8088], ["O", "1a", 0.8574, 0.0463, 0.544], ["O", "1a", 0.9115, 0.3343, 0.9642]], "relaxed_in": "r²SCAN+U (U = 2.5 eV on Fe and 1 eV on V)", "starting_structure": "a calculated one from the Alexandria database"}, "ground_state": {"method": "r²SCAN+U", "program": "dft", "energy_above_hull_meV_per_atom": 38, "magnetic_order": "antiferromagnetic"}, "notes_on_the_results": {"notes": ["In the calculated order, spins are parallel out to 3.81 Å, and opposed in all of the Fe–Fe pairs at 5.18 Å and in all of the V–V pairs at 5.18 Å. The real crystal's pattern can be another.", "It isn't an altermagnet, since a translation takes one spin's atoms to the other's, which makes the two spins' bands the same at every k-point. None of the orders that were searched is one."]}}